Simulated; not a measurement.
{"formula": "Pr7Pt3", "space_group": "P6_3mc", "property": "electron–phonon coupling and superconductivity", "method": {"name": "Harmonic phonons and their coupling to the electrons by linear response in r²SCAN, without spin–orbit coupling, and then the isotropic Eliashberg equations, with an assumed μ* of 0.13, the conventional value (arXiv:cond-mat/9604124), which we take at the phonons' root mean square energy", "program": "our DFT code", "known_error": "In our tests on 39 superconductors it gave 0.3 to 5.5 times the measured transition temperature, and typically 1.3 times, on 20 its λ was typically 1.5 times the value inferred from experiment, and a few metals that hardly superconduct, or don't, got transitions of up to 12 K, but no crystal in those tests has 4f moments."}, "notes": ["The mesh of phonons stands for a supercell 13 Å wide. The electrons' smearing of 0.4 eV, with which the phonons were calculated, can hide a weak charge-density wave. For the sums over the Fermi surface, the phonons and their coupling were interpolated onto a much denser mesh.", "The 4f moments of Pr, which would break the pairs and could remove any transition, are left out. Spin–orbit coupling is left out, which may matter with Pt.", "Our own script gets the gap at 0 K, which is Δ and not 2Δ, from the isotropic transition by Mitrović's fit, the coherence length from that gap, and the penetration depth from λ and the plasma energy, as means over directions for a crystal without defects.", "The remaining notes are on the crystal's structure and ground state.", "Pr is calculated as trivalent, with its 4f electrons held in the core, so their moment and levels are left out. Its PAW file is pslibrary's, regenerated with an added f projector that was set by agreement with VASP.", "The ground state's values with spin–orbit coupling are our DFT code's without it, plus the changes that VASP finds in r²SCAN, since our DFT code can't add it with our PAW files that hold 4f electrons in the core."], "caution": "Some of these results are doubtful; see the notes after them.", "values": {"electron_phonon_coupling_lambda": 0.64, "lambda_by_the_element_that_moves": {"Pr": 0.42, "Pt": 0.22}, "three_lowest_branches_share_of_lambda_percent": 10, "most_strongly_coupled_share_of_the_zone_that_gives_half_of_lambda_percent": 46, "superconducting_temperature_without_4f_moments_K": 1.6, "superconducting_temperature_at_other_mu_star_without_4f_moments_K": {"0.10": 2.3, "0.16": 1.1}, "superconducting_temperature_anisotropic_without_4f_moments_K": 1.5, "superconducting_temperature_by_mcmillans_formula_without_4f_moments_K": 1.8, "superconducting_temperature_by_allen_and_dynes_formula_without_4f_moments_K": 1.8, "superconducting_gap_without_4f_moments_meV": 0.25, "gap_spread_without_4f_moments_percent": 15, "london_penetration_depth_without_4f_moments_nm": 140, "coherence_length_without_4f_moments_nm": 110, "sommerfeld_coefficient_with_phonon_enhancement_mJ_per_K2_per_mol_of_formula_units": 34, "states_of_both_spins_at_fermi_level_per_eV_per_atom": 0.87, "plasma_energy_eV": 1.8, "root_mean_square_fermi_speed_1e6_m_per_s": 0.21, "coupling_weighted_logarithmic_mean_phonon_energy_meV": 7.6, "coupling_weighted_root_mean_square_phonon_energy_meV": 9.0, "lambda_times_mean_square_phonon_energy_meV2": 52, "phonon_energy_below_which_half_of_lambda_lies_meV": 7.7, "highest_phonon_energy_meV": 18}, "structure": {"cell": {"a": 10.256, "c": 6.533}, "sites": [["Pr", "2b", "1/3", "2/3", 0], ["Pr", "6c", 0.1267, 0.8733, 0.2127], ["Pr", "6c", 0.4631, 0.5369, 0.5186], ["Pt", "6c", 0.1891, 0.8109, 0.7674]], "relaxed_in": "r²SCAN", "starting_structure": "a calculated one from the Materials Project"}, "ground_state": {"method": "r²SCAN", "program": "our DFT code", "energy_above_hull_meV_per_atom": 0, "magnetic_order_without_4f_moments": "none"}, "notes_on_the_results": {"notes": ["The density of states is averaged over much less than 0.1 eV, and a mean over that range differs from it.", "The anisotropic transition temperature is from equations that let the gap vary over the Fermi surface, and follow the density of states away from the Fermi level. At a quarter of that temperature, the middle 90% of the states at the Fermi level have gaps of 0.21 to 0.25 meV, a spread of 15% of their mean.", "With an eighth of the points on the mesh for the Fermi surface, λ comes out within 1%, and the transition within 0.1 K. The density of states on the mesh for the Fermi surface is 4% below the converged one, so λ is probably about as much too low. The figure that is given for the states at the Fermi level is the converged one, and not the mesh's. The phonons' own mesh wasn't refined."]}, "run_times": {"this_property": ["Our DFT code, r²SCAN single point, 2 runs (20 atoms): 37 s (36 k-points) and 76 s (200 k-points) on 4 vCPUs.", "Our DFT code, r²SCAN relaxation (20 atoms, 96 k-points, 2 steps): 4 s on one H100 GPU.", "Our DFT code, r²SCAN DFPT electron–phonon coupling with its ground state, Boltzmann resistivity and Eliashberg equations (20 atoms, 6×6×6 k-mesh, 2×2×2 q-mesh, 14×14×14 fine k- and q-mesh): 68 min on 60 vCPUs (Intel Xeon).", "Together these used 68 vCPU-hours and 4 s of an H100."]}}